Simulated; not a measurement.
{"formula": "LaBiOSe2", "space_group": "P4/nmm", "property": "dielectric response", "method": {"name": "r²SCAN perturbation theory for the field, and r²SCAN+rVV10 finite displacements for the vibrations, at 0 K", "program": "dft", "known_error": "In our tests against measurements, in r²SCAN, electronic permittivities were typically 5% off (81 crystals)."}, "notes": ["The remaining notes are on the crystal's structure and ground state.", "The ground state's two gaps alone don't show whether spin–orbit coupling has inverted the bands.", "Without spin–orbit coupling, the gap in r²SCAN+rVV10 of a compound of Pb, Bi or Po can be far wider than the real one, as it is in PbTe and Bi₂Te₃.", "With spin–orbit coupling a gap in r²SCAN+rVV10 is usually too narrow, unless the bands are inverted, so it needn't be nearer the real one than the gap without."], "caution": "Some of these results are doubtful; see the notes after them.", "structure": {"origin_choice": 2, "cell": {"a": 4.122, "c": 14.644}, "sites": [["La", "2c", 0.25, 0.25, 0.0829], ["Bi", "2c", 0.25, 0.25, 0.6328], ["O", "2a", 0.75, 0.25, 0], ["Se", "2c", 0.25, 0.25, 0.3978], ["Se", "2c", 0.25, 0.25, 0.8121]], "relaxed_in": "r²SCAN+rVV10", "starting_structure": "a calculated one from the Materials Project"}, "values": {"static_permittivity": null, "electronic_permittivity": null, "ionic_permittivity": null, "refractive_index": null, "principal_refractive_indices": null, "birefringence": null, "reflectance_below_the_gap": null, "electronic_polarisability_Å3_per_formula_unit": null, "static_permittivity_tensor": null, "electronic_permittivity_tensor": null, "born_charges_e": null, "infrared_active_frequencies_cm-1": null, "permittivity_that_each_adds": null, "other_optical_frequencies_cm-1": null, "highest_polar_longitudinal_frequency_cm-1": null}, "ground_state": {"method": "r²SCAN+rVV10", "program": "dft", "energy_above_hull_meV_per_atom": 0, "magnetic_order": "none"}, "notes_on_the_results": {"notes": ["The numbers that follow are only as calculated, and are too unsure to count as results. The response to a field didn't converge with the k-points. The DFT code puts the error of ε∞ at 1.7.", "Electronic permittivity ε∞, with the ions held: 18.74 in the plane of a and b and 7.76 along c, with a mean of 15.08. Well below the gap and above the vibrations, the mean gives a refractive index of 3.884, and the birefringence is 1.543, with the lower index for a field along c.", "Born charges in e, as means over directions: La +4.68 (principal values +4.38, +4.38 and +5.28), Bi +6.20 (principal values +3.39, +7.60 and +7.60), O −3.39 (principal values −4.14, −3.02 and −3.02), Se1 −5.57 (principal values −7.67, −7.67 and −1.36), Se2 −1.92 (principal values −3.18, −1.30 and −1.30).", "The static permittivity is too unsure to count as a result. A vibration at Γ is imaginary, at 23i cm⁻¹, so in r²SCAN+rVV10 the crystal would distort, unless zero-point motion or heat holds it. The ions' response holds only at a minimum. Moving the atoms along the vibration at 23i cm⁻¹ would lower the space group to Aem2 or Pmn2_1, or further, depending on how its components are combined. From the electrons and the real vibrations alone, the static permittivity would be 46.9 in the plane of a and b and 19.8 along c, with a mean of 37.9.", "Optical vibrations at Γ, without the longitudinal shift, run from 23i to 467 cm⁻¹, and number 27. The lowest optical vibration's kinetic energy is 86% Se and 11% Bi, and the highest one's 89% O. With the field that a long polar wave brings, the highest frequency in any direction is 526 cm⁻¹.", "By site, the lowest vibration's kinetic energy is 84% Se1 and 11% Bi.", "Spin–orbit coupling more than halves the gap in r²SCAN+rVV10, so these values, which leave it out, may be far off."]}, "run_times": {"this_property": ["r²SCAN+rVV10 finite-difference Γ-point phonons with their ground state, 2 runs (10 atoms): 2.0 min (128 k-points) and 6.1 min (392 k-points) on 16 vCPUs (AMD EPYC).", "r²SCAN DFPT permittivity and Born charges with their ground state (10 atoms, 128 k-points, 128-point k-mesh for the field's response in a reduced basis): 2.0 min on 16 vCPUs (Intel Xeon).", "r²SCAN DFPT permittivity and Born charges with their ground state (10 atoms, 392 k-points, 1,344-point k-mesh for the field's response in a reduced basis): 9.4 min on 32 vCPUs (AMD EPYC).", "Together these used 7.7 vCPU-hours."]}}